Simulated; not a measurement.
{"formula": "Nb2RuAl3", "space_group": "P6_3/mmc", "property": "plasma frequency and Fermi velocity", "method": {"name": "r²SCAN", "program": "The DFT code and BoltzTraP2 26.3.1", "known_error": "In our tests on 28 metals, its plasma frequencies missed the measured ones by 13% in the median and were mostly too high, most of all in the magnets Fe and FeSn, at 1.7 and 2.6 times the measured."}, "notes": ["BoltzTraP2 interpolated the bands from 259 irreducible k-points. The sums over the Fermi surface are at 300 K, without spin–orbit coupling. The plasma frequency is Drude's, unscreened. All electrons are taken to have one mean free path λ, which isn't calculated. Correlations that make electrons heavier are left out."], "structure": {"cell": {"a": 5.174, "c": 7.997}, "sites": [["Nb", "4f", "1/3", "2/3", 0.071], ["Ru", "2a", 0, 0, 0], ["Al", "6h", 0.8315, 0.663, 0.25]], "relaxed_in": "r²SCAN", "starting_structure": "a calculated one from the Alexandria database"}, "values": {"plasma_frequency_eV": 3.37, "rms_fermi_velocity_1e5_m_per_s": 3.28, "resistivity_times_mean_free_path_1e-16_ohm_m2": 15.5, "lowest_plasma_frequency_eV": 3.22, "highest_plasma_frequency_eV": 3.65, "resistivity_times_mean_free_path_along_best_axis_1e-16_ohm_m2": 14.6, "resistivity_times_mean_free_path_along_worst_axis_1e-16_ohm_m2": 16.0}, "ground_state": {"method": "r²SCAN", "program": "dft", "energy_above_hull_meV_per_atom": 23, "magnetic_order": "none"}, "notes_on_the_results": {"notes": ["The plasma frequency is 3.22 eV in the ab plane and 3.65 along c, with a root mean square of 3.37. On their own k-mesh, these sums have 0.62 states per eV and atom at the Fermi level.", "The resistivity times λ is 16.0 × 10⁻¹⁶ Ω m² in the ab plane and 14.6 along c, with a harmonic mean of 15.5."]}, "run_times": {"this_property": ["r²SCAN single point with band energies (12 atoms, 320 k-points, bands at 48 k-points): 11 s on 4 vCPUs (AMD EPYC).", "r²SCAN single point with band energies, 4 runs (12 atoms, 320 k-points): from 8 s (bands at 105 k-points) to 12 s (bands at 320 k-points) on 16 vCPUs (AMD EPYC), summing to 40 s.", "BoltzTraP2, band interpolation and Boltzmann transport, 3 runs (12 atoms, 6 bands): from 2 s (48 irreducible k-points) to 3 s (259 irreducible k-points) on 4 vCPUs (Intel Xeon), summing to 8 s.", "Together these used 12 vCPU-minutes."]}}